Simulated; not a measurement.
{"formula": "Hg4SeS3", "space_group": "Pmn2_1", "property": "lattice thermal conductivity", "of": {"temperature_K": 300}, "method": {"name": "the phonons' Boltzmann equation with three-phonon, four-phonon and isotope scattering but none by electrons, and wave-like tunnelling between branches, on forces from r²SCAN+rVV10", "program": "The DFT code, phono3py 4.13 and FourPhonon 1.3, with our own scripts for the force constants", "known_error": "In our tests near 300 K, some in PBEsol, crystals that were too anharmonic for this method or had imaginary modes came out at 0.3 to 4 times the measured value."}, "notes": ["Se and S are ordered here on sites with like surroundings, over which a real sample may mix them at random. The conductivity is the ordered model's. Scattering by disorder is left out, so the disordered alloy's may be several times lower, above all where it mixes unlike masses.", "An element's sites are numbered in the order in which the structure lists them.", "The supercells' electrons are smeared by 0.2 eV, which weakens any anomaly that comes from the Fermi surface.", "Wavevectors q are in the reciprocal axes of the conventional cell.", "The values leave out spin–orbit coupling."], "caution": "Some of these results are doubtful; see the notes after them.", "structure": {"cell": {"a": 8.417, "b": 7.297, "c": 6.884}, "sites": [["Hg", "2a", 0, 0.1611, 0], ["Hg", "2a", 0, 0.8212, 0.4847], ["Hg", "4b", 0.2442, 0.6625, 0.9818], ["Se", "2a", 0, 0.1648, 0.6124], ["S", "2a", 0, 0.8288, 0.1124], ["S", "4b", 0.2486, 0.3342, 0.1105]], "relaxed_in": "r²SCAN+rVV10", "starting_structure": "a calculated one from the Alexandria database"}, "values": {"conductivity_W_per_m_K": null}, "ground_state": {"method": "r²SCAN+rVV10", "program": "dft", "energy_above_hull_meV_per_atom": 42, "magnetic_order": "none"}, "notes_on_the_results": {"notes": ["The conductivity isn't settled, since at 300 K the calculated widths of its phonons are on average 15.5% of their frequencies, counting none as over 100%, and we trust this perturbation theory only up to 8%. Without four-phonon scattering, whose calculated rates are unsure once they are so high, the mean width would be 5.0%. The fitted force constants give no imaginary phonon.", "The solution itself came to 0.39 W/(m K), as a mean over directions. That and the figures below may be far off, and count as no values. In our tests, crystals that were too anharmonic mostly came out at 0.4 to 0.9 times their measured conductivities, but CuI at 4 times. The force constants were fitted to the forces in 86 randomly displaced supercells, without the long-range forces of Born charges, which need a gap.", "By direction, the solution came to 0.38 W/(m K) along a, 0.38 along b and 0.40 along c.", "In r²SCAN+rVV10 the crystal has no gap, or one of under 0.1 eV. Heat that electrons carry, which is most of a good metal's, is left out, and so is their scattering of phonons. In our test, InAs, InSb and black phosphorus, whose calculated gaps are under 0.1 eV, came within 13% of their measured conductivities. Cu, TiC and θ-TaN came within 15% of the lattice's part in published calculations that have that scattering, but W was 4 times as high. Al was about 2 to 3.5 times as high as published even without it. TiN, HfN, TaC and NbC, which were checked for their high values, were 4 to 9 times as high as published lattice parts.", "The heat capacity is 1.49 MJ/(m³ K). In displacements as large as classical thermal motion's, the cubic forces are 28% of the harmonic ones. The strongest bonds set that figure, which says little of a loosely held atom. Over all the modes, most of which carry little heat, the phonons' widths are on average 15.5% of their frequencies, and would be 5.0% without four-phonon scattering. Four-phonon collisions make 52% of the scattering of those that carry the heat.", "Half of the heat is carried by phonons below 60 cm⁻¹, and nine tenths below 87, in a spectrum that reaches 281 and whose widest gap runs from 95 to 141. Half is carried by free paths of over 2.8 nm, in modes that hold 2.7% of the heat capacity. Half is carried by phonons that are faster than 1.1 km/s, and half by those that live longer than 2.0 ps. These medians follow whichever modes still carry the heat, so more scattering can raise them.", "By frequency, in steps of 20 cm⁻¹ from zero, the shares of the heat are 24, 10, 16, 26, 18, 0, 0 and 1%, with 5% above 160. By branch, counted from the lowest at each wavevector, the first 6 carry 11, 10, 1, 1, 1 and 1%, and the other 42 together 75%.", "These are the 8 modes with the largest shares of the heat on this mesh of 441 wavevectors, each with its number of equivalent wavevectors, its frequency, speed and lifetime, and their joint share: branch 1 at q = (1/7, 1/7, 0), ×4, 10 cm⁻¹, 1.1 km/s, 20 ps, 1.6%; branch 1 at q = (1/7, 0, 1/9), ×4, 9 cm⁻¹, 1.1 km/s, 20 ps, 1.5%; branch 2 at q = (1/7, 0, 0), ×2, 6 cm⁻¹, 1.1 km/s, 33 ps, 1.5%; branch 2 at q = (0, 0, 1/9), ×2, 6 cm⁻¹, 1.1 km/s, 34 ps, 1.4%; branch 1 at q = (1/7, 0, 0), ×2, 6 cm⁻¹, 1.1 km/s, 33 ps, 1.4%; branch 1 at q = (0, 0, 1/9), ×2, 6 cm⁻¹, 1.1 km/s, 33 ps, 1.3%; branch 2 at q = (0, 1/7, 0), ×2, 8 cm⁻¹, 1.1 km/s, 20 ps, 1.1%; branch 1 at q = (1/7, 1/7, 1/9), ×8, 12 cm⁻¹, 1.0 km/s, 9.1 ps, 1.1%. The modes nearest Γ also stand for the longer waves that the mesh misses, so their shares, and those of the lowest frequencies, depend on the mesh. The four-phonon rates are sampled at random, so the lifetime and share of a mode that is scattered mostly that way can be far off.", "It would be 196% higher without four-phonon scattering, the same with one isotope of each element, and the same by relaxation times, which treat every collision as resisting the flow. The rise without four-phonon scattering is more than those collisions' share suggests, partly since it rests on modes with little other scattering, which are sampled coarsely. Tunnelling between modes gives 43% of it, or 0.17 W/(m K), which is left out of the shares of the heat above. Our own correction for the longest sound waves, which phono3py's mesh samples poorly, gives 4% of the conductivity. In grains of 100 nm, whose walls scatter every phonon, it is 0.37 W/(m K), or 95% as much. Of the heat in those grains, tunnelling aside, half is carried below 62 cm⁻¹ and nine tenths below 88, and the lowest three branches carry 19%. With the bulk crystal's tunnelling, the conductivity within such a grain is 0.37 W/(m K) along a, 0.36 along b and 0.38 along c. Tunnelling isn't calculated again for the mean values without four-phonon scattering, with one isotope of each element and in grains, but is held at 0.17 W/(m K).", "By the fitted force constants, the lowest optical mode at Γ is 14 cm⁻¹, moving the atoms mostly along a, with 92% of its kinetic energy on Hg (44% on Hg3 and 25% on Hg1); and the lowest mode of the waves that double the cell, at q = (1/2, 0, 1/2), is 9 cm⁻¹, with 89% of its kinetic energy on Hg (48% on Hg3 and 32% on Hg1). Under 40 cm⁻¹ the fit can be off by tens of cm⁻¹, and can hide a weak instability.", "At 300 K its phonons are strongly damped. Heat then also shifts their frequencies, which is left out, and can change the value by a third or more.", "A separate calculation of its harmonic spectrum, by frozen waves, found no imaginary mode at its own wavevectors.", "The remaining notes are on the crystal's structure and ground state.", "The ground state's bands, in r²SCAN+rVV10, touch or overlap only slightly, and that functional can close a real gap."]}, "run_times": {"this_property": ["Drawing of randomly displaced supercells: 1 s on 4 vCPUs (Intel Xeon).", "r²SCAN+rVV10 single point, 90 runs: from 29 s (48 atoms, 18 k-points) to 2.8 min (80 atoms, 12 k-points) on 16 vCPUs, summing to 1.9 h.", "phono3py and FourPhonon, phonon Boltzmann transport with three-phonon scattering and randomly sampled four-phonon processes, after a fit of force constants to given forces (16 atoms, 441 three-phonon q-points): 3.6 min on 16 vCPUs (AMD EPYC).", "Together these used 31 vCPU-hours."]}}